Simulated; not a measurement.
{"material": "amorphous Zr₆₃Y₃₇ oxide", "family": "amorphous high-κ oxides", "design": {"base": "Y", "second": "Zr", "second_percent": 63, "third": null, "third_percent": 0, "fourth": null, "fourth_percent": 0, "nitrogen": 0}, "nominal_atomic_percent": {"O": 64.48, "Y": 13.14, "Zr": 22.38}, "method": "One cell of this glass, which learned potentials quenched from the melt and DFT then relaxed. One cell's values scatter about the glass's. Springs kept the hot anions from pairing. So fast a quench leaves more disorder than a real glass has, and the composition may really crystallise or unmix. VASP then calculated the cells in r²SCAN+rVV10 at one k-point, without spin. A cell counts as relaxed if no force is over 0.15 eV/Å. A learned potential proposes how the ions follow a strain or a field, and directions in which it slides are pinned. That can leave one cell's modulus a fifth too high. The moduli are Voigt's averages, an upper bound. Neighbours are counted within 1.32 times the cation's usual distance to its three nearest anions, and their means are over the cations. The mean bond length averages each kind of bond's median. The formation energy is from the elements' crystals and molecules, whose runs had their own cutoff and k-meshes, with no correction. The electrons' responses are plain r²SCAN's. The spectrum is of independent electrons on a finer mesh, with the empty bands raised by HSE06's shift. Tauc's line is fitted where α is 30,000 to 200,000 per cm, and no gap is given where it ends well below the cells' lowest transitions. The index is at 633 nm, from ε∞ in a finite field, with that spectrum's dispersion.", "check_against_measurements": {"summary": "Against measurements on dense films and bulk glasses of oxides and oxynitrides, this method's mean error, and its root-mean-square error in a change, were: density 1% low and 5% (45 cases); Young's modulus 18% low and 21% (29 cases); index 1% high and 3% (34 cases); dielectric constant κ 3% low and 37% (76 cases); Tauc gap 13% low and 23% (31 cases, and 1 with no value). Over amorphous materials of all sorts, they were 1% high and 2% for 50 bond lengths, and 1% high and 13% for 53 coordination numbers. No formation energy or thermal conductivity was compared.", "properties": {"density": {"bar": "met", "least_change_taken_as_resolved": "12%"}, "Young's modulus": {"bar": "missed, with an error in a change of 21% (23% among films), against a bar of 11% and 64% for predicting no change", "least_change_taken_as_resolved": "26%"}, "refractive index": {"bar": "missed, with an error in a change of 4.1% among films, against a bar of 3.5% and 19% for predicting no change", "least_change_taken_as_resolved": "7%"}, "dielectric constant κ": {"bar": "missed, with an error in a change of 37% (45% among films), against a bar of 15% and 90% for predicting no change", "least_change_taken_as_resolved": "57%"}, "Tauc gap": {"bar": "missed, with an error in a change of 23%, against a bar of 9% and 39% for predicting no change", "least_change_taken_as_resolved": "26%"}, "mean bond length": {"bar": "missed, with an error in a change of 2.7% among films, against a bar of 2% and 22% for predicting no change", "least_change_taken_as_resolved": "4%"}, "mean coordination number": {"bar": "missed, with an error in a change of 13% (15% among films), against a bar of 10% and 69% for predicting no change", "least_change_taken_as_resolved": "17%"}}}, "known_limit": "In the comparison with measurements, five of nine films with much La or Zr had a calculated κ of 1.6 to 1.8 times the measured one, though two of LaLuO₃ had a third too little. So a rise in κ that comes from adding either may not be real.", "atoms_in_the_cell": {"O": 67, "Y": 14, "Zr": 23}, "density_g_per_cm3": 5.197, "youngs_modulus_gpa": 112.388, "mean_coordination": 6.27, "mean_bond_length_angstrom": 2.193, "formation_energy_ev_per_atom": -3.72, "bulk_modulus_gpa": 96.811, "shear_modulus_gpa": 43.01, "failures": [], "structure_from_the_learned_potential": {"cubic_cell_side_angstrom": 11.226, "positions_angstrom": {"O": [[7.438, 3.406, 0.317], [1.933, 2.535, 10.696], [8.947, 7.038, 3.972], [4.035, 4.122, 5.33], [7.596, 4.504, 7.241], [1.326, 2.474, 6.854], [5.79, 5.112, 9.754], [5.23, 0.36, 1.175], [8.202, 10.587, 7.715], [7.738, 1.624, 9.208], [9.509, 9.509, 5.682], [8.225, 9.491, 2.079], [1.096, 8.372, 0.024], [1.634, 2.687, 4.048], [4.879, 10.605, 4.03], [6.617, 2.428, 4.102], [10.046, 1.197, 7.626], [9.502, 9.256, 9.569], [10.802, 7.138, 6.426], [0.147, 7.546, 8.932], [1.573, 0.726, 1.92], [2.581, 10.914, 7.834], [3.797, 5.778, 0.295], [3.222, 9.068, 1.901], [0.889, 7.91, 3.208], [11.184, 4.866, 10.284], [6.883, 6.215, 1.204], [2.953, 8.379, 5.503], [4.435, 7.092, 3.424], [10.687, 10.69, 0.47], [6.611, 8.401, 4.271], [8.103, 11.073, 11.092], [2.772, 3.558, 1.527], [8.144, 7.207, 7.286], [2.587, 11.115, 11.03], [7.663, 1.833, 6.599], [6.203, 7.543, 9.13], [4.128, 1.79, 2.958], [4.953, 2.701, 0.072], [9.83, 7.51, 1.232], [5.026, 1.426, 6.67], [10.11, 1.685, 4.897], [7.733, 4.608, 4.515], [5.484, 10.014, 7.052], [10.307, 1.733, 2.201], [0.211, 9.724, 7.341], [0.957, 5.856, 1.093], [10.411, 4.201, 7.061], [3.493, 8.41, 9.772], [0.357, 0.135, 9.355], [4.125, 6.785, 7.453], [1.845, 5.428, 6.343], [8.863, 6.671, 10.144], [5.669, 6.14, 5.57], [10.532, 4.57, 4.396], [7.601, 1.346, 1.889], [2.343, 5.43, 3.759], [1.379, 11.124, 5.246], [2.48, 5.398, 9.305], [10.107, 1.96, 10.586], [10.608, 10.438, 3.217], [5.809, 8.809, 1.08], [5.216, 4.526, 2.592], [8.717, 4.227, 9.409], [7.781, 11.108, 4.286], [5.569, 0.24, 9.731], [9.559, 4.487, 1.804]], "Y": [[4.484, 9.939, 10.948], [2.691, 6.865, 2.076], [6.016, 7.942, 6.88], [1.031, 9.627, 1.753], [6.079, 3.527, 5.865], [9.114, 5.683, 5.827], [8.81, 3.058, 3.395], [6.59, 6.137, 3.507], [0.627, 5.619, 8.097], [7.82, 8.083, 0.348], [10.684, 6.147, 2.821], [0.825, 8.786, 5.285], [3.773, 10.824, 5.987], [1.553, 9.392, 9.278]], "Zr": [[0.69, 1.04, 11.14], [7.505, 5.875, 8.911], [8.926, 0.322, 5.903], [9.358, 0.022, 9.463], [3.582, 6.296, 5.455], [10.905, 6.977, 10.903], [0.921, 0.614, 7.285], [4.974, 8.947, 2.893], [9.807, 8.524, 7.673], [9.202, 0.01, 1.707], [6.298, 0.478, 7.858], [6.029, 0.867, 3.188], [0.889, 3.885, 5.494], [3.504, 3.693, 3.446], [4.234, 6.58, 9.424], [8.896, 2.958, 7.879], [8.479, 9.001, 3.978], [5.717, 4.674, 0.609], [3.481, 1.626, 0.997], [0.46, 1.054, 3.648], [2.007, 4.541, 11.084], [9.458, 3.763, 11.199], [6.681, 1.46, 11.114]]}}, "structure_relaxed_by_dft": {"cubic_cell_side_angstrom": 11.215, "positions_angstrom": {"O": [[7.433, 3.418, 0.306], [1.914, 2.531, 10.699], [8.951, 7.022, 3.965], [4.013, 4.117, 5.331], [7.592, 4.496, 7.236], [1.329, 2.482, 6.856], [5.784, 5.102, 9.74], [5.222, 0.367, 1.168], [8.212, 10.551, 7.709], [7.725, 1.616, 9.189], [9.499, 9.499, 5.676], [8.212, 9.468, 2.06], [1.113, 8.363, 0.022], [1.639, 2.674, 4.042], [4.885, 10.596, 4.034], [6.583, 2.429, 4.104], [10.037, 1.183, 7.615], [9.464, 9.217, 9.595], [10.78, 7.137, 6.417], [0.137, 7.545, 8.92], [1.56, 0.713, 1.921], [2.583, 10.904, 7.835], [3.802, 5.782, 0.289], [3.218, 9.071, 1.901], [0.901, 7.901, 3.211], [11.178, 4.851, 10.278], [6.879, 6.224, 1.191], [2.951, 8.378, 5.518], [4.427, 7.089, 3.436], [10.643, 10.676, 0.462], [6.617, 8.393, 4.268], [8.068, 11.054, 11.089], [2.769, 3.571, 1.526], [8.141, 7.192, 7.293], [2.578, 11.114, 11.016], [7.657, 1.821, 6.58], [6.215, 7.55, 9.158], [4.102, 1.775, 2.955], [4.942, 2.706, 0.066], [9.841, 7.524, 1.233], [5.018, 1.416, 6.657], [10.099, 1.692, 4.889], [7.723, 4.597, 4.509], [5.487, 10.002, 7.035], [10.306, 1.732, 2.188], [0.208, 9.717, 7.343], [0.965, 5.852, 1.093], [10.406, 4.196, 7.051], [3.494, 8.408, 9.754], [0.349, 0.131, 9.353], [4.15, 6.772, 7.449], [1.84, 5.45, 6.338], [8.869, 6.624, 10.148], [5.678, 6.127, 5.559], [10.523, 4.556, 4.394], [7.589, 1.371, 1.882], [2.326, 5.416, 3.758], [1.37, 11.117, 5.25], [2.476, 5.404, 9.29], [10.078, 1.957, 10.577], [10.583, 10.421, 3.226], [5.808, 8.8, 1.077], [5.221, 4.527, 2.595], [8.715, 4.211, 9.391], [7.804, 11.104, 4.236], [5.549, 0.246, 9.713], [9.54, 4.492, 1.812]], "Y": [[4.482, 9.927, 10.944], [2.699, 6.863, 2.072], [6.023, 7.935, 6.874], [1.008, 9.602, 1.755], [6.067, 3.542, 5.866], [9.108, 5.669, 5.819], [8.791, 3.053, 3.384], [6.598, 6.137, 3.49], [0.622, 5.61, 8.09], [7.819, 8.109, 0.298], [10.696, 6.129, 2.823], [0.812, 8.775, 5.29], [3.765, 10.814, 5.978], [1.56, 9.381, 9.264]], "Zr": [[0.673, 1.033, 11.148], [7.503, 5.859, 8.906], [8.918, 0.322, 5.887], [9.342, 0.011, 9.479], [3.585, 6.293, 5.452], [10.902, 6.975, 10.897], [0.922, 0.618, 7.294], [4.977, 8.94, 2.895], [9.786, 8.524, 7.67], [9.164, 0.012, 1.715], [6.293, 0.472, 7.846], [6.011, 0.871, 3.177], [0.908, 3.889, 5.482], [3.505, 3.682, 3.439], [4.237, 6.578, 9.423], [8.897, 2.944, 7.87], [8.492, 8.986, 3.959], [5.722, 4.673, 0.605], [3.467, 1.619, 0.986], [0.46, 1.052, 3.651], [2.012, 4.538, 11.063], [9.467, 3.776, 11.187], [6.667, 1.473, 11.086]]}}, "run_times": ["melt and quench on the learned potential PET-MAD-S 1.6 (with VASP's single points, to correct its pressure), 6 runs (96 to 104 atoms): 6,160 to 12,241 s each on 4 vCPUs (AMD EPYC).", "r²SCAN+rVV10 relaxation in VASP, 6 runs (96 to 104 atoms): 236 to 1,104 s each on 16 vCPUs (AMD EPYC, Intel Xeon).", "r²SCAN response to a field in VASP, 4 runs (96 to 104 atoms): 1,130 to 1,966 s each on 16 vCPUs (AMD EPYC, Intel Xeon).", "r²SCAN+rVV10 force constants in VASP, 4 runs (96 to 104 atoms): 415 to 755 s each on 16 vCPUs (AMD EPYC, Intel Xeon).", "r²SCAN+rVV10 elastic constants in VASP, with no result: 989 s on 16 vCPUs (AMD EPYC).", "HSE06 levels in VASP, 4 runs (96 to 104 atoms): 191 to 276 s each on 16 vCPUs (AMD EPYC, Intel Xeon).", "r²SCAN optical spectrum in VASP, 4 runs (96 to 104 atoms): 587 to 1,129 s each on 16 vCPUs (AMD EPYC, Intel Xeon).", "r²SCAN+rVV10 elastic constants in VASP, 5 runs (96 to 104 atoms): 624 to 1,290 s each on 16 vCPUs (AMD EPYC, Intel Xeon)."]}